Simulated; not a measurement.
{"formula": "KAcCu2Sb2", "space_group": "P-3m1", "property": "relaxed structure and formation energy", "method": {"name": "r²SCAN+rVV10", "program": "dft", "known_error": "On compounds with a large volume per atom in our tests, it missed measured formation enthalpies by 0.06 eV per atom and volumes by 1.7% on average."}, "notes": ["A learned potential took the relaxation's first steps, and DFT finished it. No distortion of lower symmetry was looked for, except any that an order of spins or orbitals brings, so the crystal may be unstable against one.", "The values with spin–orbit coupling rest on a further run, with no atom moved. All the others leave it out.", "The hull is built from a list of measured and predicted phases of these elements, in the same method. Most of those were relaxed by a learned potential and then loosely by DFT, which in a few left the potential's cell as it was.", "In our tests the cohesive energies of 22 transition metals missed by 0.4 eV per atom on average, and a compound carries its elements' errors in proportion.", "The states at the Fermi level are averaged over about 0.1 eV.", "The formation energy is relative to bcc K, fcc Ac, fcc Cu and rhombohedral Sb.", "Our list of phases has no other structure of this formula, so none was compared.", "Actinium has no stable isotope, so this crystal is radioactive."], "structure": {"cell": {"a": 4.511, "c": 9.423}, "sites": [["K", "1a", 0, 0, 0], ["Ac", "1b", 0, 0, 0.5], ["Cu", "2d", "1/3", "2/3", 0.274], ["Sb", "2d", "1/3", "2/3", 0.734]], "relaxed_in": "r²SCAN+rVV10", "before_relaxation": {"source": "a calculated one from the Alexandria database", "space_group": "P-3m1", "cell": {"a": 4.559, "c": 9.605}, "sites": [["K", "1a", 0, 0, 0], ["Ac", "1b", 0, 0, 0.5], ["Cu", "2d", "1/3", "2/3", 0.2818], ["Sb", "2d", "1/3", "2/3", 0.7298]]}}, "values": {"formation_energy_eV_per_atom": -0.662, "energy_above_hull_meV_per_atom": 27, "cohesive_energy_eV_per_atom": 3.76, "band_gap_eV": 0.0, "states_at_fermi_level_per_eV_per_atom": 0.17, "unenhanced_sommerfeld_coefficient_mJ_per_K2_per_mol_of_atoms": 0.4, "density_g_per_cm3": 6.37, "volume_Å3_per_atom": 27.68, "magnetic_order": "none", "formation_energy_with_spin_orbit_eV_per_atom": -0.662, "band_gap_with_spin_orbit_eV": 0.0, "states_at_fermi_level_with_spin_orbit_per_eV_per_atom": 0.16, "dimensions_of_bonding": 3, "is_polar": false, "nearest_neighbours_Å": {"Cu–Sb": 2.61, "Ac–Cu": 3.36, "K–Sb": 3.61}, "neighbours": {"K": "6 Sb at 3.61 Å and 6 Cu at 3.67 Å", "Ac": "6 Cu at 3.36 Å and 6 Sb at 3.41 Å", "Cu": "3 Sb at 2.61 Å, 3 Ac at 3.36 Å and 3 K at 3.67 Å", "Sb": "3 Cu at 2.61 Å, 3 Ac at 3.41 Å and 3 K at 3.61 Å"}, "lowest_mixture_of_other_formulas": [{"formula": "AcSb", "space_group": "Fm-3m", "share_of_atoms": 0.333, "formation_energy_eV_per_atom": -1.499, "structure_is_by_analogy": true}, {"formula": "KSb", "space_group": "P2_1/c", "share_of_atoms": 0.333, "formation_energy_eV_per_atom": -0.567, "structure_is_from": "the Materials Project"}, {"formula": "Cu", "share_of_atoms": 0.333}], "energy_above_that_mixture_meV_per_atom": 27}, "notes_on_the_results": {"notes": ["No lower state came from starting with parallel spins.", "It has no gap, as the valence and conduction bands overlap, by at least 0.39 eV.", "With spin–orbit coupling it has no gap, as the valence and conduction bands overlap by at least 0.51 eV. Without it there is none, as they overlap by at least 0.39 eV. The two overlaps come from different k-points, so a change in them needn't all be the coupling's."]}, "run_times": {"relaxation_and_ground_state": ["The learned potential PET-MAD, first guess at the structure, which DFT may not use (6 atoms): 12 s on 4 vCPUs (AMD EPYC).", "r²SCAN+rVV10 single point, 5 runs (6 atoms): from 18 s (243 k-points, light settings) to 52 s (243 k-points, spin-polarised, light settings) on 4 vCPUs (Intel Xeon), summing to 3.0 min.", "r²SCAN+rVV10 relaxation (6 atoms, 243 k-points, 5 steps): 25 s on 16 vCPUs (Intel Xeon).", "r²SCAN+rVV10 single point with band energies, 2 runs (6 atoms, 375 k-points): 15 s (bands at 191 k-points) and 34 s (bands at 540 k-points) on 16 vCPUs (Intel Xeon).", "r²SCAN+rVV10 single point with band energies, 2 runs (6 atoms, 375 k-points): 33 s (bands at 21 k-points) and 40 s (bands at 30 k-points) on 4 vCPUs (Intel Xeon).", "r²SCAN+rVV10 single point with density of states (6 atoms, 144 k-points, 1,152-point k-mesh for the density of states): 42 s on 4 vCPUs (Intel Xeon).", "r²SCAN+rVV10+SOC single point with density of states (6 atoms, 144 k-points, 1,152-point k-mesh for the density of states): 96 s on 16 vCPUs (Intel Xeon).", "r²SCAN+rVV10+SOC single point with band energies (6 atoms, 144 k-points, bands at 10 k-points): 39 s on 16 vCPUs (Intel Xeon).", "Together these used 76 vCPU-minutes."]}}